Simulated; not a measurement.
{"series": "Ru(cyclo[CCHCHCHCH])(C2H5)(CO)2*, on the clean faces of conductors", "what_changes": "the face", "about": "These values are gathered from the members' own records, and the series may have further members that aren't given here. A pair of members is compared in the methods that have both. The methods disagree on it if two put it in opposite orders, each by more than any stated margin, and it's otherwise too close to tell if one is within that margin. Signs are counted likewise. A percentage is null where the mean size is within the margin. Agreement between methods doesn't show that they're right.", "quantities": [{"quantity": "the energy of Ru(solid) + 9 CH4(g) + 2 H2O(g) → Ru(cyclo[CCHCHCHCH])(C2H5)(CO)2* + 15.5 H2(g), in eV", "methods_and_checks": ["Plane-wave PAW DFT. rev-vdW-DF2 made the structures and vibrations, from starts that learned potentials proposed, and r²SCAN+rVV10, optB88-vdW and RPBE are single points on those structures. optB88-vdW is close kin to rev-vdW-DF2, so their agreement shows little, and RPBE has no dispersion, so it binds large fragments too weakly. A star marks what is adsorbed. Each fragment is alone in its cell on a clean face, where a film that grows is crowded and rough. Energies are electronic, with no zero-point energy unless they say so. Against 9 binding energies of H, O and small molecules on Ru, Rh and Ir, derived from measurements, the mean absolute error was 0.33 eV (29% of the mean size) in rev-vdW-DF2, 0.49 (43%) in r²SCAN+rVV10, 0.33 (29%) in optB88-vdW and 0.29 (25%) in RPBE. In rev-vdW-DF2, all of them were too strong. RPBE's error is mostly that of NH₃ and two alkanes, which it binds too weakly or not at all. In rev-vdW-DF2, 7 differences between them of over 0.2 eV (0.61 on average) were 25% off, and 100% had the right sign. So rev-vdW-DF2 missed our pass mark (0.2 eV and 25%, with differences under 50% off and 85% right in sign). Trends between faces are barely tested. No measured case had a halogen, a precursor or a large ligand, or was on Mo or a compound. In all 26 whole reactions that were checked against tabulated enthalpies (of metal halides, carbonyls and RuO₄), all four methods put the way from the gaseous precursor to the film too far uphill, by a mean 1.6 to 1.9 eV a molecule (47% to 57% of the mean size). Their spread doesn't show this error, and how it's shared among the steps is unknown."], "members": [{"member": "Ru(0001)", "note": "It has a ligand that touches its Ru only by another atom than the usual C, which is 2.70 Å away. It has a ring that lies on the slab, and holds its Ru by only one carbon, so it's well on the way to splitting.", "rev-vdW-DF2": 7.39, "r²SCAN+rVV10": 8.2, "optB88-vdW": 7.41, "RPBE": 11.11}, {"member": "Ru(10-11)", "note": "It has a ligand that touches its Ru only by another atom than the usual C, which is 2.76 Å away. It has a ring that lies on the slab, and holds its Ru by only one carbon, so it's well on the way to splitting. In DFT 3 of its 5 starts didn't stay whole, and the lowest of those became Ru(cyclo[CCHCHCHCH])(C2H5)(CO)* + CO*, so this minimum may be a high and short-lived one, whose energy is no guide to how strongly the face binds it.", "rev-vdW-DF2": 6.73, "r²SCAN+rVV10": 7.5, "optB88-vdW": 6.77, "RPBE": 10.49}, {"member": "Ru(10-15)", "note": "It has a ring that lies on the slab, and holds its Ru by only one carbon, so it's well on the way to splitting.", "rev-vdW-DF2": 6.79, "r²SCAN+rVV10": 7.49, "optB88-vdW": 6.9, "RPBE": 10.91}], "agreement": {"margin": 0.05, "all methods but RPBE": {"on_each_member's_sign": {"agree": 3, "disagree": 0}, "on_each_pair's_order": {"agree": 2, "disagree": 0, "too_close_to_tell": 1}}, "all methods": {"on_each_member's_sign": {"agree": 3, "disagree": 0}, "on_each_pair's_order": {"agree": 2, "disagree": 0, "too_close_to_tell": 1}}, "r²SCAN+rVV10 against rev-vdW-DF2": {"on_each_member's_sign": {"agree": 3, "disagree": 0}, "on_each_pair's_order": {"agree": 2, "disagree": 0, "too_close_to_tell": 1}, "mean_difference": 0.76, "mean_absolute_difference_as_percent_of_the_mean_size": 10.9, "mean_absolute_difference_in_changes_between_members_as_percent_of_their_mean_size": 16.7}, "optB88-vdW against rev-vdW-DF2": {"on_each_member's_sign": {"agree": 3, "disagree": 0}, "on_each_pair's_order": {"agree": 3, "disagree": 0}, "mean_difference": 0.0567, "mean_absolute_difference_as_percent_of_the_mean_size": 0.8, "mean_absolute_difference_in_changes_between_members_as_percent_of_their_mean_size": 13.6}, "RPBE against rev-vdW-DF2": {"on_each_member's_sign": {"agree": 3, "disagree": 0}, "on_each_pair's_order": {"agree": 3, "disagree": 0}, "mean_difference": 3.87, "mean_absolute_difference_as_percent_of_the_mean_size": 55.5, "mean_absolute_difference_in_changes_between_members_as_percent_of_their_mean_size": 60.6}}}]}